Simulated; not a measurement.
{"formula": "Ba3Cu4Si4", "space_group": "C2/m", "property": "Bader charges", "method": {"name": "r²SCAN, with Bader's analysis of the density", "program": "our DFT code", "known_error": "In our tests on over 100 crystals, our DFT code's and VASP's mean charges of an element differed by 0.01 e in the median, and by about 0.3 e at most, in perchlorates, where our DFT code's match a calculation with all the electrons."}, "notes": ["Sites are numbered by element in the order of the structure's list, and are given only where an element's atoms differ by 0.05 e or more.", "A Bader charge is not an oxidation state: in a salt it's usually smaller, and in an alloy it also counts how the atoms share the space.", "Our own script averages the atoms' charges, and gives any maximum of the density on a bond between two like atoms of a non-metal or metalloid to those atoms.", "Electrons between the atoms, as in an electride, count as an atom's unless the density has a maximum there."], "values": {"mean_charges_e": {"Ba": 1.22, "Cu": -0.32, "Si": -0.6}, "charges_of_unlike_sites_e": {"Cu1": -0.39, "Cu2": -0.24, "Si1": -0.47, "Si2": -0.73}, "mean_basin_volumes_Å3": {"Ba": 26.0, "Cu": 18.2, "Si": 23.7}}, "structure": {"cell": {"a": 24.705, "b": 4.253, "c": 4.752, "beta": 100.56}, "sites": [["Ba", "2a", 0, 0, 0], ["Ba", "4i", 0.3499, 0, 0.8603], ["Cu", "4i", 0.0993, 0, 0.6005], ["Cu", "4i", 0.2529, 0, 0.3161], ["Si", "4i", 0.2017, 0, 0.7159], ["Si", "4i", 0.4509, 0, 0.4542]], "relaxed_in": "r²SCAN", "starting_structure": "a calculated one from the Alexandria database"}, "ground_state": {"method": "r²SCAN", "program": "our DFT code", "energy_above_hull_meV_per_atom": 105, "magnetic_order": "none"}, "run_times": {"this_property": ["Our DFT code, r²SCAN single point with Bader charges (11 atoms, 392 k-points): 21 s on 16 vCPUs (AMD EPYC)."]}}